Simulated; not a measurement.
{"reaction": "MoOF4 + NH3 → MoOF3(NH2) + HF", "what": "Exchange of F in tetrafluorooxomolybdenum with NH3, in the gas", "ligands": {"NH2": "amido"}, "about": "Each species is calculated as one uncharged molecule in vacuum, in its lowest form found, whatever its form in a real solid, liquid or vapour. Molecules are chosen to fill series, and some have never been made.", "series": ["Exchange of X in Mo(O)X4 with NH3, in the gas", "Exchange of F in MoOF4 with a co-reactant, in the gas"], "method": {"program": "The DFT code, in Gaussian basis sets, with all electrons and scalar relativity (X2C).", "structures": "Shapes, conformers and spins were searched with the learned potential OrbMol-v2. The lowest few of each spin were then relaxed in PBE0-D3(BJ), which also gave the harmonic vibrations. That used x2c-TZVPPall on C and H, and the energies' basis on other atoms.", "energies": "Single points on those structures, each with a search for lower electronic states, in x2c-TZVPPall (quadruple zeta from K on) with added diffuse functions, and with no counterpoise correction. Open shells are unrestricted, and so is a singlet where that lowers it. Each species has the spin that is lowest in ωB97M-V, which is the main method. ωB97M(2) is a double hybrid.", "CCSD(T)": "On restricted Hartree–Fock orbitals, in x2c-TZVPPall, plus MP2's change on going to x2c-QZVPPall with added diffuse functions. Hf to Hg instead have cc-pwCVTZ-PP and cc-pwCVQZ-PP, with core potentials. The valence is correlated, with any shells just under it, and the rest is frozen. It isn't extrapolated to a complete basis.", "thermal_terms": "An ideal gas at 1 bar, of rigid rotors with PBE0-D3(BJ)'s unscaled harmonic vibrations. The entropy of modes under about 100 cm⁻¹ is damped by Grimme's formula. Only one conformer counts, so entropies and free energies of floppy molecules are rough. All the methods share these terms, and the spin–orbit shift.", "charges_and_bond_orders": "Intrinsic charges and spin populations come from the DFT code's own form of intrinsic atomic orbitals, and bond orders are Wiberg–Mayer indices in similar orbitals.", "spin_orbit_coupling": "Its shift is that of self-consistent two-component PBE0, in a triple-zeta basis with spin–orbit core potentials on heavy atoms. A light degenerate radical has its first-order lowering instead, and a free F, Cl or Br atom has its hydride's shift plus that lowering (an atom's from the DFT code's built-in PBE atom)."}, "check_against_measurements": "This reaction counts as unchecked, as the check had too few cases like it. On 30 measured exchange enthalpies (nearly all the mean, per ligand, of replacing all of a centre's halides, methyls or hydrides with HF or water), ωB97M-V is off by a mean of 5 kJ/mol (11%), and passes the marks that were set beforehand.", "check_of_the_search": "Of 139 random reactions that were searched again, with 2.5 times the effort and other random starts, 0 of 263 species and 2 of 32 saddles came out over 4 kJ/mol lower. The largest fall in a barrier was 41 kJ/mol (13%). The reaction enthalpies moved by a mean of 0.1 kJ/mol (0.04%). That leaves out 1 whose repeat hadn't ended.", "products_less_reactants": {"enthalpy_at_298_K_kJ_per_mol": {"ωB97M-V": 52.9, "PBE0-D3(BJ)": 46.0, "r²SCAN-D4": 58.3, "ωB97M(2)": 51.9, "CCSD(T)": 38.6}, "agreement": "The 5 values agree on its sign. They span 20 kJ/mol, or 37% of ωB97M-V's.", "its_parts_kJ_per_mol": {"ωB97M-V electronic energy": 57.6, "spin–orbit shift": 0.0, "PBE0-D3(BJ) zero-point energy": -6.2, "heating to 298 K": 1.6}, "PBE0-D3(BJ)_entropy_at_298_K_J_per_mol_K": 11, "ωB97M-V_Gibbs_energy_at_1_bar_kJ_per_mol": {"298 K": 50, "500 K": 48, "700 K": 45}, "D3(BJ)_dispersion's_part_of_PBE0's_value_kJ_per_mol": -3.6}, "barrier": {"path": "One step, in the reactant's spin, in which one molecule of the co-reactant binds to the centre, and passes a hydrogen to the leaving ligand's donor atom. No other mechanism was searched, and one may be faster. Any complex of the two reactants isn't calculated here. Where a Lewis acid meets a base such as NH3 or H2O, the barrier from their complex can be higher by 100 kJ/mol or more.", "search": "It's the lowest found in 16 tries with the learned potential OrbMol-v2, refined in PBE0-D3(BJ). It was followed downhill to both sides in PBE0-D3(BJ) too.", "check_against_measurements": "This kind of step is unchecked, as the check had no such case. A check on 9 measured activation energies (of β-hydride elimination from alkyls of B, Al and Ga, and of the decay of SiH4, Si2H6 and GeH4) missed its marks, as only 5 gave a saddle in PBE0. With ωB97M-V added for such saddles, 9 of the same cases give one, and ωB97M-V is off by a mean of 10 kJ/mol (6.3%), and most on Si2H6, whose saddle lies under its products. Its changes between like molecules are 83% off, and too few are clear for a verdict.", "from_the_separate_reactants_to_the_saddle_without_tunnelling": {"enthalpy_at_298_K_kJ_per_mol": {"ωB97M-V": 77.3, "PBE0-D3(BJ)": 71.4, "r²SCAN-D4": 73.5, "ωB97M(2)": 75.7, "CCSD(T)": 69.4}, "agreement": "The 5 values agree on its sign. They span 8 kJ/mol, or 10% of ωB97M-V's.", "its_parts_kJ_per_mol": {"ωB97M-V electronic energy": 80.1, "spin–orbit shift": 0.0, "PBE0-D3(BJ) zero-point energy": 2.4, "heating to 298 K": -5.2}, "PBE0-D3(BJ)_entropy_at_298_K_J_per_mol_K": -147, "ωB97M-V_Gibbs_energy_at_1_bar_kJ_per_mol": {"298 K": 121, "500 K": 152, "700 K": 182}, "D3(BJ)_dispersion's_part_of_PBE0's_value_kJ_per_mol": -8.7}, "saddle_in_PBE0-D3(BJ)": {"imaginary_wavenumber_cm⁻¹": 199, "breaking": [{"bond": "N–H", "length_Å": 1.477, "order": 0.3}, {"bond": "Mo–F", "length_Å": 2.549, "order": 0.13}], "forming": [{"bond": "F–H", "length_Å": 1.009, "order": 0.51}, {"bond": "Mo–N", "length_Å": 2.078, "order": 0.63}], "moving_hydrogen's_intrinsic_charge_e": 0.42, "centre's_intrinsic_charge_e": 2.09, "atoms_Å": "Mo 0.000 0.000 0.000; O -0.636 -0.626 -1.381; F -1.088 -0.838 1.222; F 1.435 -1.004 0.467; F 1.054 1.310 -0.742; F -2.009 1.449 -0.601; N -0.492 1.608 1.220; H -1.583 1.798 0.244; H -0.802 1.362 2.150; H 0.188 2.356 1.239"}}, "rates": {"method": "Transition-state theory for this one path, with no tunnelling or recrossing, for a free precursor molecule in 100 Pa of the co-reactant. It's capped where the step or its reverse would outrun the collisions of hard spheres 5 Å across. Where the two bind by over about 90 kJ/mol, most of the precursor can be held as their complex, and reacts more slowly than this. It's the forward rate alone, in the high-pressure limit, so a small molecule at a reactor's pressure can be far slower, and a surface far faster. The rates aren't checked against measurements, and an error of 10 kJ/mol changes one 8-fold at 300 °C. The methods share their entropies, whose error can be tenfold too, and isn't in the spread.", "200 °C": {"log10_of_the_rate_per_s": {"ωB97M-V": -6.3, "PBE0-D3(BJ)": -5.6, "r²SCAN-D4": -5.9, "ωB97M(2)": -6.1, "CCSD(T)": -5.4}, "spread_across_methods_in_powers_of_ten": 0.9, "in_ωB97M-V": {"set_by": "the saddle", "ΔH_kJ_per_mol": 77, "log10_of_the_prefactor_of_exp(−ΔH/RT)_per_s": 2.2}}, "300 °C": {"log10_of_the_rate_per_s": {"ωB97M-V": -4.8, "PBE0-D3(BJ)": -4.2, "r²SCAN-D4": -4.4, "ωB97M(2)": -4.6, "CCSD(T)": -4.0}, "spread_across_methods_in_powers_of_ten": 0.7, "in_ωB97M-V": {"set_by": "the saddle", "ΔH_kJ_per_mol": 78, "log10_of_the_prefactor_of_exp(−ΔH/RT)_per_s": 2.4}}, "400 °C": {"log10_of_the_rate_per_s": {"ωB97M-V": -3.6, "PBE0-D3(BJ)": -3.2, "r²SCAN-D4": -3.3, "ωB97M(2)": -3.5, "CCSD(T)": -3.0}, "spread_across_methods_in_powers_of_ten": 0.6, "in_ωB97M-V": {"set_by": "the saddle", "ΔH_kJ_per_mol": 79, "log10_of_the_prefactor_of_exp(−ΔH/RT)_per_s": 2.5}}}, "species": [{"species": "MoOF4", "name": "tetrafluorooxomolybdenum", "formula": "F4MoO", "spin": "singlet", "starts_relaxed": {"by the learned potential": 16, "by DFT, until clearly higher": 3}, "in_PBE0-D3(BJ)": {"bonds_to_the_centre": [{"ligand": "O", "count": 1, "distances_Å": {"Mo–O": 1.636}, "bond_order": 2.0, "relaxed_force_constant_N_per_m": 984, "ligand's_intrinsic_charge_e": -0.4}, {"ligand": "F", "count": 4, "distances_Å": {"Mo–F": 1.833}, "bond_order": 0.76, "relaxed_force_constant_N_per_m": 451, "ligand's_intrinsic_charge_e": -0.44}], "angles_degrees": {"F–Mo–F": [86, 149], "F–Mo–O": [105, 106]}, "centre's_charge_e": {"intrinsic": 2.17, "Bader": 3.05}, "dipole_moment_D": 0.14, "highest_filled_level_eV": -11.95, "orbital_gap_eV": 6.98, "zero_point_energy_kJ_per_mol": 34.2, "entropy_at_298_K_J_per_mol_K": 335, "strongest_harmonic_infrared_bands_[cm⁻¹,km/mol]": [[241, 36], [265, 11], [305, 16], [730, 618], [1117, 136]], "atoms_Å": "Mo 0.000 0.000 0.000; O 0.064 -0.917 -1.353; F -1.021 -0.949 1.190; F 1.433 -0.521 1.017; F 0.984 1.500 -0.378; F -1.471 1.074 -0.206"}}, {"species": "NH3", "name": "ammonia", "formula": "H3N", "smiles": "N", "spin": "singlet"}, {"species": "MoOF3(NH2)", "name": "amidotrifluorooxomolybdenum", "formula": "H2F3MoNO", "spin": "singlet", "starts_relaxed": {"by the learned potential": 24, "by DFT, until clearly higher": 4}, "in_PBE0-D3(BJ)": {"bonds_to_the_centre": [{"ligand": "O", "count": 1, "distances_Å": {"Mo–O": 1.64}, "bond_order": 2.0, "relaxed_force_constant_N_per_m": 960, "ligand's_intrinsic_charge_e": -0.42}, {"ligand": "F", "count": 3, "distances_Å": {"Mo–F": 1.862}, "bond_order": 0.68, "relaxed_force_constant_N_per_m": 371, "ligand's_intrinsic_charge_e": -0.49}, {"ligand": "NH2", "count": 1, "distances_Å": {"Mo–N": 1.911}, "bond_order": 1.15, "relaxed_force_constant_N_per_m": 352, "ligand's_intrinsic_charge_e": -0.14}], "angles_degrees": {"F–Mo–F": [82, 148], "F–Mo–N": [90, 148], "F–Mo–O": [106, 110], "N–Mo–O": [102]}, "centre's_charge_e": {"intrinsic": 2.02, "Bader": 2.91}, "dipole_moment_D": 4.33, "highest_filled_level_eV": -9.21, "orbital_gap_eV": 5.44, "zero_point_energy_kJ_per_mol": 93.7, "entropy_at_298_K_J_per_mol_K": 365, "strongest_harmonic_infrared_bands_[cm⁻¹,km/mol]": [[689, 348], [703, 222], [728, 70], [1108, 143], [3565, 134]], "atoms_Å": "Mo 0.000 0.000 0.000; O 0.511 0.406 -1.504; F 1.501 -0.668 0.878; F -1.850 0.216 -0.022; F -0.485 -1.794 0.043; N 0.182 1.651 0.944; H -0.036 1.814 1.917; H 0.525 2.489 0.494"}}, {"species": "HF", "name": "hydrogen fluoride", "formula": "HF", "smiles": "F", "spin": "singlet"}], "run_times": ["search over shapes, conformers and spins, with the learned potential OrbMol-v2, 4 runs (2 to 8 atoms): 10 to 23 s each on 4 vCPUs (AMD EPYC).", "PBE0-D3(BJ) relaxations and vibrations, in the DFT code, 4 runs (2 to 8 atoms): 4 to 318 s each on 4 vCPUs (AMD EPYC).", "single points in four functionals, with PBE0's charges and bond orders, in the DFT code, 5 runs (2 to 10 atoms): 9 to 70 s each on 4 vCPUs (AMD EPYC).", "PBE0 single points without and with spin–orbit coupling, in the DFT code, 5 runs (2 to 10 atoms): 3 to 8 s each on 4 vCPUs (AMD EPYC).", "CCSD(T) in a triple-zeta basis, and MP2 in a quadruple-zeta one, in the DFT code (6 atoms): 38 s on 8 vCPUs (AMD EPYC).", "CCSD(T) in a triple-zeta basis, and MP2 in a quadruple-zeta one, in the DFT code, 2 runs (2 to 4 atoms): 3 s each on 4 vCPUs (AMD EPYC).", "CCSD(T) in a triple-zeta basis, and MP2 in a quadruple-zeta one, in the DFT code, 2 runs (8 to 10 atoms): 36 to 70 s each on 16 vCPUs (AMD EPYC).", "search for the saddle point, with the learned potential OrbMol-v2 (10 atoms): 121 s on 4 vCPUs (AMD EPYC).", "PBE0-D3(BJ) saddle search and vibrations, in the DFT code (10 atoms): 387 s on 4 vCPUs (AMD EPYC)."]}